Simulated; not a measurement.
{"formula": "RbAu(SeO4)2", "space_group": "C2/m", "property": "large polarons", "method": {"name": "r²SCAN, by Fröhlich's model and Feynman's solution of it, from the band masses, the Born charges and the vibrations at Γ", "program": "dft", "known_error": "In our tests on six simple semiconductors and halides, the electrons' coupling lay within 20% of the value that follows from measurements in five (listed by Devreese, arXiv:cond-mat/0004497) and was half of it in CuCl (whose measured phonon we took from memory), and holes, edges of d or f bands and compounds of Pb, Bi or Po weren't tested."}, "notes": ["Spin–orbit coupling is left out. Where an edge is made of the levels of Au or Se, other than s levels, it can change that carrier's mass severalfold, and the other values change with the mass.", "Masses are in electron masses, at the polar phonons' energy from each band edge, and α is the Fröhlich coupling. The model leaves out short-range forces, which can trap a carrier whatever its α.", "Here k is in the reciprocal vectors of the cell that is given.", "The remaining notes are on the crystal's structure and ground state.", "In our tests on compounds of Rh, Ir, Pd, Pt or Au with oxygen or a halogen, the gap in r²SCAN was typically 30 to 50% narrower than HSE06's, which may itself be too wide."], "values": {"electron_frohlich_coupling": 6.18, "electron_polaron_binding_meV": null, "electron_polaron_mass_m_e": null, "hole_frohlich_coupling": 10.2, "hole_polaron_binding_meV": null, "hole_polaron_mass_m_e": null, "mean_longitudinal_polar_phonon_meV": 36}, "structure": {"cell": {"a": 10.772, "b": 5.27, "c": 7.485, "beta": 116.6}, "sites": [["Rb", "2a", 0, 0, 0], ["Au", "2d", 0, 0.5, 0.5], ["Se", "4i", 0.1991, 0, 0.6552], ["O", "4i", 0.1739, 0, 0.4264], ["O", "4i", 0.3557, 0, 0.8302], ["O", "8j", 0.117, 0.2486, 0.7062]], "relaxed_in": "r²SCAN", "starting_structure": "a measured one from the Crystallography Open Database"}, "ground_state": {"method": "r²SCAN", "program": "dft", "energy_above_hull_meV_per_atom": 0, "magnetic_order": "none"}, "notes_on_the_results": {"notes": ["ε∞ is 3.31 and ε₀ is 6.51, and 1/ε∞ − 1/ε₀, as a mean over directions, is 0.148. The longitudinal polar modes that screen most lie between 8 and 98 meV. One mean stands for them only roughly.", "Electrons, at a point near k = (0.02, 0.5, −0.47): the conductivity mass is 1.9, and α uses ⟨√m⟩² = 3.1. Summed over the polar modes, α is 6.18, and with a mean phonon of 32 meV the length √(ħ/2mω) is 6.2 Å. The polaron is bound by 225 meV, and its mass is 33. With the band's anisotropy, the coupling adds to the polaron's mass, to first order, as α = 9.30 would in a round band. By direction and band, the masses run from about 0.69 to 23 or more, so one mass stands for them only roughly. The polaron's binding and mass count as no value, since so strongly coupled a carrier may well trap itself and hop, which a large polaron's model doesn't describe.", "Holes, at the zone-boundary point k = (0.5, 0.5, 0): the conductivity mass is 5.0, and α uses ⟨√m⟩² = 8.3. Summed over the polar modes, α is 10.25, and with a mean phonon of 32 meV the length √(ħ/2mω) is 3.8 Å. The polaron is bound by 451 meV, and its mass is 1600. With the band's anisotropy, the coupling adds to the polaron's mass, to first order, as α = 16.36 would in a round band. By direction and band, the masses run from about 1.7 to 140 or more, so one mass stands for them only roughly. The polaron's binding and mass count as no value, since so strongly coupled a carrier may well trap itself and hop, which a large polaron's model doesn't describe. Many carriers would lie further from the edge than the band was followed, so the conductivity mass and the polaron's mass are rough.", "Each band within 0.12 eV of an edge is calculated out to 0.4 Å⁻¹ from it, and interpolated smoothly between the calculated directions. The conductivity mass is from the carriers' mean squared speed in those bands, by Boltzmann's weights. Their kT is set to two fifths of the phonons' energy, so that a parabolic band's current would be carried at that energy.", "For the coupling and the range of masses, a band is taken as a parabola in each direction, which understates α and the polaron's mass where it flattens further out. Where it doesn't reach the phonons' energy, the parabola is fitted where it comes nearest to that, and is rough. In the coupling, a split-off band counts by its Boltzmann factor at 300 K, or is left out if it's over 0.04 eV away and flat in some direction. A polaron's mass is the conductivity mass times the factor that Feynman's whole solution gives for the ellipsoid that best fits its band."]}, "run_times": {"this_property": ["r²SCAN DFPT Γ-point phonons, permittivity and Born charges with their ground state (12 atoms, 100 k-points, further k-points of its own for the field's response): 33 s on 16 vCPUs (AMD EPYC).", "r²SCAN single point with band energies, 2 runs (12 atoms, 60 k-points): 15 s (bands at 189 k-points) and 20 s (bands at 393 k-points) on 16 vCPUs (Intel Xeon).", "r²SCAN single point with band energies (12 atoms, 60 k-points, bands at 1 k-point): 6 s on 4 vCPUs (AMD EPYC).", "Together these used 19 vCPU-minutes."]}}